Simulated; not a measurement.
{"formula": "CuRhTe4", "space_group": "P2/m", "property": "Bader charges", "method": {"name": "r²SCAN+rVV10, with Bader's analysis of the density", "program": "our DFT code", "known_error": "In our tests on over 100 crystals, our DFT code's and VASP's mean charges of an element differed by 0.01 e in the median, and by about 0.3 e at most, in perchlorates, where our DFT code's match a calculation with all the electrons."}, "notes": ["Sites are numbered by element in the order of the structure's list, and are given only where an element's atoms differ by 0.05 e or more.", "A Bader charge is not an oxidation state: in a salt it's usually smaller, and in an alloy it also counts how the atoms share the space.", "Our own script averages the atoms' charges, and gives any maximum of the density on a bond between two like atoms of a non-metal or metalloid to those atoms.", "Electrons between the atoms, as in an electride, count as an atom's unless the density has a maximum there.", "The values leave out spin–orbit coupling."], "values": {"mean_charges_e": {"Cu": 0.19, "Rh": -0.17, "Te": 0.0}, "charges_of_unlike_sites_e": {"Te1": 0.05, "Te2": -0.06}, "mean_basin_volumes_Å3": {"Cu": 14.3, "Rh": 17.6, "Te": 29.3}}, "structure": {"cell": {"a": 5.322, "b": 3.961, "c": 7.075, "beta": 89.01}, "sites": [["Cu", "1a", 0, 0, 0], ["Rh", "1f", 0, 0.5, 0.5], ["Te", "2m", 0.284, 0, 0.6274], ["Te", "2n", 0.2204, 0.5, 0.1622]], "relaxed_in": "r²SCAN+rVV10", "starting_structure": "a calculated one from the Alexandria database"}, "ground_state": {"method": "r²SCAN+rVV10", "program": "our DFT code", "energy_above_hull_meV_per_atom": 9, "magnetic_order": "none"}, "run_times": {"this_property": ["Our DFT code, r²SCAN+rVV10 single point with Bader charges (6 atoms, 630 k-points): 15 s on 16 vCPUs (AMD EPYC)."]}}